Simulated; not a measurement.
{"subject": "Diffusion of one Cu adatom on bare AlN(10-10)", "series": ["Adatoms on bare AlN(10-10), in which the adatom changes", "Cu adatoms on bare faces of compounds and semiconductors, in which the substrate changes"], "substrate": "The cell has Al₄₈N₄₈ and one adatom, in 10.56 × 9.95 Å at 118°, and is 24.4 Å high. The slab was cut from the bulk crystal, with 4 bilayers and a bare, relaxed back. The lowest 2 are held. Its lattice constants are r²SCAN+rVV10's. The clean slab was relaxed in each semilocal method, also from one random shake, which found nothing lower by over 0.02 eV.", "method": {"r²SCAN+rVV10": "Plane-wave PAW in the DFT code, with a cutoff of 510 eV (the middle of a smooth one), 2 × 2 k-points centred on Γ, Gaussian smearing of 0.01 eV extrapolated to zero, and a dipole correction. Spin is collinear, with a free moment. Each site and saddle is converged to 0.03 eV/Å on DFT's own forces, and each saddle's DFT curvature along its path is negative or nearly zero, unless a doubt says otherwise. Forces had an SCF tolerance of 1e-6 eV an atom, which is looser than the default. Each energy had the default, and the program's search for lower electronic states.", "rev-vdW-DF2": "Converged in the same way in the same cell, with a cutoff of 510 eV. Its points began at r²SCAN+rVV10's, and it had no search of its own for other sites or paths.", "PBEsol": "Converged in the same way in the same cell, with a cutoff of 510 eV. Its points began at r²SCAN+rVV10's, and it had no search of its own for other sites or paths.", "HSE06+D3(BJ)": "Single points on r²SCAN+rVV10's structures, at 510 eV, with the search for lower electronic states. D3 has its published weights, under which its coefficients can jump along a path, so the barriers are HSE06's without it. Only each route's highest saddle was repeated.", "search": "The learned potential PET-MAD-S v1.6.0 and then PET-OMat-S v1.0.0, corrected to this case's 40 r²SCAN+rVV10 points, proposed the structures. From 14 unlike places it found 4 sites and traced 8 paths between sites. Exchange with the surface's atoms isn't covered. Every energy here is DFT's, but which sites a saddle joins, and the stability of each point in other directions, rest on that corrected potential. Routes that stop at a minimum beneath the surface weren't sought.", "left_out": "The energies have no zero-point or thermal part, and no spin–orbit coupling. The cell is neutral, and the surface has no defects but those named."}, "known_errors": ["Against 87 measured barriers on flat faces, mostly of metals, r²SCAN+rVV10's median error is 26% (0.08 eV), more often too high than too low, which misses our mark of 20%. Between cases that share an adatom or a substrate and differ by over 0.1 eV, it has the right order in 169 of 186 pairs, with a mean error of 47% of the mean difference. The measurements have errors too, and those of different laboratories sometimes differ severalfold. Only 9 of them aren't on metals (Ge(001), Si(001), TiO2(110), graphene), and there the median error is 31% (0.09 eV), or 26% in PBEsol.", "Against 26 measured adsorption energies of metal atoms, nearly all on metals, r²SCAN+rVV10's median error is 26% (0.53 eV; always guessing the measured median gives 15%), and it binds too strongly in 21. That misses our mark of 10%.", "A harder search from other starts, begun on another potential, was made for 19 random cases of this sort (4 slower ones, on the less symmetric faces above all, had not ended, and may do worse). It changed 1 of 18 barriers by over 0.03 eV (+0.12 eV), and 3 more had a value in only one of the searches. Rearranged structures are only met by chance, and it met one over 0.1 eV below the usual search's lowest in 4 of those cases. In one its lowest site was 0.1 eV (3%) lower.", "Thicker or wider slabs of this sort weren't tried with an adatom."], "meanings": "An adsorption energy is from the clean slab and the free atom, and is negative where the atom binds. A barrier for hopping is the highest saddle on the lowest route that was found from the adatom's lowest site to a copy of it, less that site's energy. A structure counts as rearranged, and not as a site, if an atom of the slab has left its place, or if the adatom lies over 2 Å below where it would touch the slab from above (by covalent radii).", "energies_eV": {"barrier for hopping, in the easiest direction": {"r²SCAN+rVV10": 0.566, "rev-vdW-DF2": 0.53, "PBEsol": 0.479, "HSE06": 0.577}, "barrier for hopping, in any other direction": {"r²SCAN+rVV10": 1.267, "rev-vdW-DF2": 0.994, "PBEsol": 1.137, "HSE06": 1.192}, "adsorption energy": {"r²SCAN+rVV10": -2.494, "rev-vdW-DF2": -2.14, "PBEsol": -2.392, "HSE06+D3(BJ)": -2.177}}, "agreement_between_methods": ["The barrier for hopping spans 0.098 eV among these 4 methods, or 18% of their mean size.", "The adsorption energy spans 0.354 eV among these 4 methods, or 15% of their mean size.", "They agree on the sign of each energy that more than one of them gives."], "rates_per_second": {"about": "At 25, 100, 250 and 400 °C, for crossing one copy of that saddle from the site that its barrier counts from, by transition-state theory with no tunnelling or recrossing. Every method takes r²SCAN+rVV10's prefactors, which treat the adatom alone, on a held slab, as a quantum harmonic oscillator. The prefactors haven't been checked against measurements, and an error of 0.1 eV in a barrier changes a rate 49-fold at 25 °C and 5.6-fold at 400 °C.", "hopping, in the easiest direction": {"prefactor": "4.8e12, 4.8e12, 4.7e12, 4.7e12 (from vibrations of 2.1, 4.0 and 6.4 THz at the site, and 2.3 and 5.1 THz across the saddle)", "r²SCAN+rVV10": "1.3e3, 1.1e5, 1.7e7, 2.7e8", "rev-vdW-DF2": "5.3e3, 3.3e5, 3.7e7, 5.1e8", "PBEsol": "3.9e4, 1.6e6, 1.1e8, 1.2e9", "HSE06": "8.5e2, 7.7e4, 1.3e7, 2.2e8", "fastest_over_slowest": "45, 21, 8.8, 5.4"}, "hopping, in any other direction": {"prefactor": "7.8e12, 7.7e12, 7.5e12, 7.5e12 (from vibrations of 2.1, 4.0 and 6.4 THz at the site, and 2.1 and 3.6 THz across the saddle)", "r²SCAN+rVV10": "3.0e-9, 5.9e-5, 4.7e0, 2.4e3", "rev-vdW-DF2": "1.2e-4, 2.9e-1, 2.0e3, 2.7e5", "PBEsol": "4.7e-7, 3.4e-3, 8.4e1, 2.3e4", "HSE06": "5.5e-8, 6.1e-4, 2.5e1, 8.9e3", "fastest_over_slowest": "4.1e4, 4.9e3, 4.3e2, 1.1e2"}}, "routes_in_r²SCAN+rVV10": {"barrier for hopping, in the easiest direction": "The route runs along [1-210]. On the corrected potential the route has 1 move, of 3.1 Å, and advances by (2.7, 1.5) Å.", "barrier for hopping, in any other direction": "The route runs across [1-210]. On the corrected potential the route has 2 moves, of 3.3 and 1.7 Å, and advances by (-2.3, 4.4) Å."}, "sites_and_saddles_in_r²SCAN+rVV10": {"lowest site": {"nearest_neighbours_A": "1 N at 1.90, 1 Al at 2.48", "height_over_the_clean_slab's_outermost_atom_A": 1.51, "most_displaced_atom_of_the_slab": "Al, by 0.24 Å", "adatom's_Bader_charge_e": -0.11, "adatom's_Hirshfeld_moment_muB": 0.54, "cell's_moment_muB": 1.0, "highest_filled_and_lowest_empty_level_at_the_sampled_k_points_from_the_vacuum_eV": {"r²SCAN+rVV10": [-4.68, -3.33], "HSE06+D3(BJ)": [-4.8, -2.91]}, "atoms_around_the_adatom_A": "Cu 0.00 0.00 0.00; N 0.57 -1.07 -1.47; Al -0.94 1.76 -1.47; Al 1.66 0.24 -2.30; Al -1.13 -1.25 -2.30; N 0.74 1.88 -2.36; N -1.98 0.43 -2.36; Al 1.41 -2.64 -1.70; N 3.29 0.41 -1.50; N -2.18 -2.51 -1.50; Al 1.76 3.25 -1.70; Al -3.69 0.34 -1.70; N -1.79 3.34 -1.51"}, "saddle of the hop in the easiest direction": {"energy_over_the_lowest_site_eV": 0.566, "nearest_neighbours_A": "2 N at 2.27, 1 Al at 2.35, 1 N at 2.59, 2 Al at 2.81", "height_over_the_clean_slab's_outermost_atom_A": 1.3, "most_displaced_atom_of_the_slab": "Al, by 0.20 Å", "adatom's_Bader_charge_e": 0.01, "adatom's_Hirshfeld_moment_muB": 0.37, "cell's_moment_muB": 1.0, "highest_filled_and_lowest_empty_level_at_the_sampled_k_points_from_the_vacuum_eV": {"r²SCAN+rVV10": [-4.65, -3.48], "HSE06+D3(BJ)": [-4.65, -3.15]}, "adatom's_rough_share_of_the_motion_along_the_path": 0.94, "atoms_around_the_adatom_A": "Cu 0.00 0.00 0.00; N -0.76 -1.72 -1.27; N 1.86 -0.33 -1.27; Al 0.29 -0.54 -2.27; N -0.60 1.13 -2.25; Al -2.24 1.03 -1.35; Al 0.39 2.44 -1.35; Al 0.03 -3.32 -1.50; Al 2.74 -1.87 -1.50; Al -2.45 -1.98 -2.04; Al 3.01 0.94 -2.04; N -3.33 -0.31 -2.10; N 2.11 2.59 -2.10; N 0.57 -1.07 -4.02"}, "saddle of the hop in another direction": {"energy_over_the_lowest_site_eV": 1.267, "nearest_neighbours_A": "1 Al at 2.52, 1 Al at 2.53", "height_over_the_clean_slab's_outermost_atom_A": 1.84, "most_displaced_atom_of_the_slab": "Al, by 0.09 Å", "adatom's_Bader_charge_e": -0.22, "adatom's_Hirshfeld_moment_muB": 0.48, "cell's_moment_muB": 1.0, "highest_filled_and_lowest_empty_level_at_the_sampled_k_points_from_the_vacuum_eV": {"r²SCAN+rVV10": [-5.1, -4.4], "HSE06+D3(BJ)": [-5.2, -4.0]}, "adatom's_rough_share_of_the_motion_along_the_path": 0.98, "atoms_around_the_adatom_A": "Cu 0.00 0.00 0.00; Al -1.55 -0.34 -1.96; Al 1.15 1.10 -1.96; N 0.13 -0.24 -2.75; N -2.40 1.22 -1.86; N 0.33 2.68 -1.86; Al 1.02 -1.91 -2.62; N -0.07 -3.15 -1.84; N 2.66 -1.69 -1.84; Al -1.32 2.47 -2.62; N -2.60 -1.69 -2.67; N 2.86 1.23 -2.67"}, "other site 1": {"energy_over_the_lowest_site_eV": 0.291, "nearest_neighbours_A": "2 N at 2.12, 2 Al at 2.46, 1 Al at 2.57", "height_over_the_clean_slab's_outermost_atom_A": 1.4, "most_displaced_atom_of_the_slab": "Al, by 0.17 Å", "adatom's_Bader_charge_e": -0.07, "adatom's_Hirshfeld_moment_muB": 0.37, "cell's_moment_muB": 1.0, "highest_filled_and_lowest_empty_level_at_the_sampled_k_points_from_the_vacuum_eV": {"r²SCAN+rVV10": [-4.36, -3.27]}, "atoms_around_the_adatom_A": "Cu 0.00 0.00 0.00; N -1.58 -0.22 -1.40; N 1.06 1.19 -1.40; Al 1.92 -0.42 -1.47; Al -0.72 -1.83 -1.47; Al -0.55 1.03 -2.29; N 0.92 -1.72 -2.33; N -1.44 2.69 -2.27; Al -3.26 -0.46 -2.14; Al 2.20 2.45 -2.14; N -0.27 0.51 -4.09"}}, "clean_surface": {"band_edges_on_a_Γ_centred_2x2_mesh_from_the_vacuum_eV": {"r²SCAN+rVV10": [-5.83, -2.68], "HSE06+D3(BJ)": [-6.3, -2.43]}, "the_same_at_the_k_points_of_the_adatom's_runs,_which_can_miss_the_edges": {"r²SCAN+rVV10": [-5.83, -2.68], "HSE06+D3(BJ)": [-6.3, -2.43]}}, "free_atom": {"moment_muB": {"r²SCAN+rVV10": 1.0, "rev-vdW-DF2": 1.0, "PBEsol": 1.0, "HSE06+D3(BJ)": 1.0}}, "run_times": ["r²SCAN+rVV10 relaxation of a clean slab (96 atoms): 56 s on 16 vCPUs (AMD EPYC).", "search for sites and paths on the learned potential PET-MAD-S v1.6.0 (97 atoms): 171 s on 8 vCPUs (AMD EPYC).", "r²SCAN+rVV10 single points that steer the search in the DFT code, 11 runs (97 atoms): 42 to 125 s each on 16 vCPUs (AMD EPYC, Intel Xeon).", "search for sites and paths on the learned potential PET-OMat-S v1.0.0, corrected to the DFT points so far, 4 runs (97 atoms): 144 to 1,060 s each on 8 vCPUs (AMD EPYC).", "r²SCAN+rVV10 points that settle a minimum, and its search for lower states, in the DFT code, 2 runs (97 atoms): 126 to 215 s each on 16 vCPUs (AMD EPYC).", "r²SCAN+rVV10 points that settle a saddle, and its search for lower states, in the DFT code, 2 runs (97 atoms): 163 to 306 s each on 16 vCPUs (AMD EPYC, Intel Xeon).", "r²SCAN+rVV10 single point of a clean slab, with the search for lower states, in the DFT code (96 atoms): 42 s on 16 vCPUs (AMD EPYC).", "r²SCAN+rVV10 states of a free atom in the DFT code (1 atoms): 30 s on 8 vCPUs (AMD EPYC).", "r²SCAN+rVV10 single point of a clean slab, for its band edges, in the DFT code (96 atoms): 10 s on one H200.", "r²SCAN+rVV10 single points for the adatom's vibrations in the DFT code, 3 runs (97 atoms): 109 to 161 s each on 16 vCPUs (AMD EPYC).", "rev-vdW-DF2 relaxation of a clean slab, 2 runs (96 atoms): 24 to 69 s each on 16 vCPUs (AMD EPYC).", "rev-vdW-DF2 single point of a clean slab, with the search for lower states, in the DFT code (96 atoms): 47 s on 16 vCPUs (AMD EPYC).", "rev-vdW-DF2 states of a free atom in the DFT code (1 atoms): 20 s on 8 vCPUs (AMD EPYC).", "rev-vdW-DF2 points that settle a minimum, and its search for lower states, in the DFT code, 2 runs (97 atoms): 68 to 142 s each on 16 vCPUs (AMD EPYC).", "rev-vdW-DF2 points that settle a saddle, and its search for lower states, in the DFT code, 2 runs (97 atoms): 102 to 252 s each on 16 vCPUs (AMD EPYC, Intel Xeon).", "PBEsol relaxation of a clean slab, 2 runs (96 atoms): 17 to 50 s each on 16 vCPUs (AMD EPYC).", "PBEsol single point of a clean slab, with the search for lower states, in the DFT code (96 atoms): 44 s on 16 vCPUs (AMD EPYC).", "PBEsol states of a free atom in the DFT code (1 atoms): 11 s on 8 vCPUs (AMD EPYC).", "PBEsol points that settle a minimum, and its search for lower states, in the DFT code, 2 runs (97 atoms): 58 to 103 s each on 16 vCPUs (AMD EPYC).", "PBEsol points that settle a saddle, and its search for lower states, in the DFT code, 2 runs (97 atoms): 116 to 185 s each on 16 vCPUs (AMD EPYC, Intel Xeon).", "HSE06+D3(BJ) single point of a clean slab, with the search for lower states, in the DFT code (96 atoms): 28 s on one H100.", "HSE06+D3(BJ) states of a free atom in the DFT code (1 atoms): 29 s on 8 vCPUs (AMD EPYC).", "HSE06+D3(BJ) single point of a clean slab, for its band edges, in the DFT code (96 atoms): 8 s on one H100.", "HSE06+D3(BJ) single points, with the search for lower states, in the DFT code (97 atoms): 59 s on one H200."]}